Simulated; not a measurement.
{"formula": "TcCl3", "space_group": "R-3m", "property": "refractive index and optical absorption", "method": {"name": "r²SCAN+rVV10 by independent particles, moved to HSE06's gap, without excitons, local fields, phonons or spin–orbit coupling", "program": "dft", "known_error": "We have no test on magnets, and in our tests on 54 other crystals with direct gaps over 1.2 eV, it missed the refractive index measured below the gap by 3% on average."}, "notes": ["In a magnet one shift for all transitions is crude, and those within an ion's own shell, which colour many such crystals, are missing. Its magnetic order, with its orbitals, has less symmetry than the given structure, and so adds to any difference between polarisations. Domains, or warmth, would average that part out. Local fields would lower the index and the absorption most for light polarised perpendicular to its layers. In our tests on four layered semiconductors, that index less the one within the layers was 0.2 to 0.6 too high, so a large birefringence may be half the real one, and a small one many times too small or of the wrong sign.", "The onsets share the error of HSE06's gap. In our one test on a magnet of a 4d or 5d metal HSE06's gap was about 2 eV wider than the measured one, and in 44 magnetic insulators of 3d metals it missed by 0.7 eV on average.", "Coordinates of k are in the reciprocal axes of the conventional cell.", "The remaining notes are on the crystal's structure and ground state.", "Without a U, the gap in r²SCAN+rVV10 of a compound with moments on an open d shell can be several times too narrow.", "r²SCAN+rVV10 can choose the wrong magnetic order, or give one to a crystal that really has none."], "caution": "Some of these results are doubtful; see the notes after them.", "structure": {"cell": {"a": 10.191, "c": 19.999}, "sites": [["Tc", "18h", 0.0797, 0.9203, 0.2731], ["Cl", "18h", 0.1051, 0.8949, 0.1632], ["Cl", "18h", 0.1056, 0.8944, 0.3898], ["Cl", "18h", 0.1556, 0.8444, 0.7239]], "relaxed_in": "r²SCAN+rVV10", "starting_structure": "a measured one from the Crystallography Open Database"}, "values": {"refractive_index_at_long_wavelengths": 2.48, "electronic_permittivity": 6.17, "refractive_index_at_589_nm": 2.78, "refractive_index_at_589_nm_by_polarisation": {"across c": 2.84, "along c": 2.66}, "birefringence_at_long_wavelengths": 0.163, "birefringence_at_589_nm": 0.328, "abbe_number": null, "onset_of_direct_absorption_at_1_per_μm_eV": 1.87, "onset_above_band_gap_eV": 0.02, "onset_of_direct_absorption_at_10_per_μm_eV": 1.96, "direct_absorption_at_589_nm_per_μm": 2.1, "efficiency_of_an_ideal_solar_cell_0.5_μm_thick_by_direct_absorption_percent": 24.5}, "ground_state": {"method": "r²SCAN+rVV10", "program": "dft", "energy_above_hull_meV_per_atom": 0, "magnetic_order": "antiferromagnetic"}, "notes_on_the_results": {"notes": ["Every transition is moved up by 0.87 eV, which makes the least direct gap 1.87 eV, as in HSE06. That is also its band gap, to within 0.02 eV. The spectrum's run in the DFT code moved the transitions up by 0.71 eV, and our own script moved them from there to HSE06's direct gap, keeping their dipoles and finding the change in ε₁ by the Kramers–Kronig relation.", "The transition across r²SCAN+rVV10's least direct gap, at the zone-boundary point k = (0, 0.5, 1), is weak: its Kane energy 2|p|²/m is 0.02 eV, as a mean over polarisations (0.02 across c and 0.01 along c). The first transition at that point whose mean Kane energy is 1 eV or more lies 2.62 eV higher. But absorption is strong just above that gap, so the transition across the least direct gap doesn't describe the edge.", "Some polarisation reaches 1 per μm at 1.87 eV, and at 2.09 eV all of them do, a spread of 0.22 eV.", "Up to 9 eV, the mean ε₂, smoothed, has 5 peaks, of which the lowest in energy and the most prominent are 1.6 at 2.0 eV, 3.8 at 2.4 eV, 7.8 at 3.4 eV and 6.9 at 4.5 eV.", "Light of 589 nm lies above the direct gap, so the index there is the real part of a complex one, which we haven't tested and which can change fast with the wavelength. The mean index doesn't rise from 656 nm to 486, where it is 3.01 and 2.52, so it has no Abbe number.", "The mean indices, the absorption, its onsets and the efficiency are from n and k averaged over the three principal polarisations, whose permittivities are the eigenvalues of the complex tensor. The electronic permittivity is the mean of those eigenvalues in the static limit, and so needn't be the mean index squared. At 589 nm the three polarisations have indices of 2.65, 2.71 and 2.98, and coefficients 4πk/λ of 1.0, 1.5 and 3.9 per μm. The calculated state has less symmetry than the space group, so the principal polarisations aren't those that the space group singles out, and this spectrum is that of one domain. A figure across c is from ε averaged over that plane. The onsets that are given for single polarisations are for linear ones, which needn't be these. Where the polarisations differ much, a real film or powder can be far from their mean, depending on its grains' size and orientation.", "Sunlight (AM1.5G) offers 18.3 mA/cm² above the band gap of 1.85 eV, of which a film 500 nm thick on a mirror, with no reflection at its front, absorbs 17.1. With only the radiative loss of a perfect absorber with that gap, a film's efficiency would be 24.5%.", "The order of its spins splits polarisations that the given structure makes alike, so the spread of the onsets is unsure, and the birefringence may owe something to that order.", "The HSE06 gap to which the spectrum is moved is itself unsure. Another state of the electrons lies only 0.8 meV per atom above the one that is taken, and has a gap of about 1.7 eV, so the shift hangs on a very small difference in energy.", "The remaining notes are on the crystal's structure and ground state.", "In its magnetic order, a distortion strains the crystal by up to 0.4% and shifts atoms by up to 0.04 Å, which is averaged out in the structure that is given."]}, "run_times": {"this_property": ["HSE06 single point with band energies (24 atoms, 12 k-points, bands at 5 k-points, spin-polarised): 2.9 min on 16 vCPUs (AMD EPYC).", "PBEsol+U single point (24 atoms, 6 k-points, spin-polarised): 2.1 min on 4 vCPUs (Intel Xeon).", "PBEsol+U single point (24 atoms, 6 k-points, spin-polarised): 9 s on 16 vCPUs (Intel Xeon).", "PBEsol+U search for the lowest filling of the orbitals (24 atoms, 6 k-points, spin-polarised, light settings): 3.7 min on 4 vCPUs (Intel Xeon).", "HSE06 single point with band energies, 2 runs (24 atoms, 12 k-points, spin-polarised): 6.8 min (bands at 3 k-points) and 8.3 min (bands at 5 k-points) on 32 vCPUs (Intel Xeon).", "r²SCAN+rVV10 single point with independent-particle optics, 2 runs (24 atoms, 75 k-points, spin-polarised): 3.2 min (1 k-point for the optics, 66 empty bands) and 25 min (139 empty bands) on 16 vCPUs (AMD EPYC).", "Together these used 17 vCPU-hours.", "Of these, the runs added for an absorption spectrum (methods run: r²SCAN+rVV10) used 7.6 vCPU-hours.", "A calculation may also rest on runs that weren't added for it."]}}